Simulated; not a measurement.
{"formula": "VPd3", "space_group": "P6_3/mmc", "property": "Bader charges", "method": {"name": "r²SCAN, with Bader's analysis of the density", "program": "our DFT code", "known_error": "In our tests on over 100 crystals, our DFT code's and VASP's mean charges of an element differed by 0.01 e in the median, and by about 0.3 e at most, in perchlorates, where our DFT code's match a calculation with all the electrons."}, "notes": ["A Bader charge is not an oxidation state: in a salt it's usually smaller, and in an alloy it also counts how the atoms share the space.", "Our own script averages the atoms' charges, and gives any maximum of the density on a bond between two like atoms of a non-metal or metalloid to those atoms.", "Electrons between the atoms, as in an electride, count as an atom's unless the density has a maximum there.", "The remaining notes are on the crystal's structure and ground state.", "r²SCAN can give a metal moments that are too large, or that the real one lacks, and can choose the wrong order."], "structure": {"cell": {"a": 5.474, "c": 4.478}, "sites": [["V", "2c", "1/3", "2/3", 0.25], ["Pd", "6h", 0.8313, 0.6626, 0.25]], "relaxed_in": "r²SCAN", "starting_structure": "a calculated one from the Materials Project"}, "values": {"mean_charges_e": {"V": 1.28, "Pd": -0.43}, "mean_basin_volumes_Å3": {"V": 10.0, "Pd": 16.0}}, "ground_state": {"method": "r²SCAN", "program": "our DFT code", "energy_above_hull_meV_per_atom": 0, "magnetic_order": "antiferromagnetic"}, "run_times": {"this_property": ["Our DFT code, r²SCAN single point with Bader charges (8 atoms, 891 k-points, spin-polarised): 2.6 min on 4 vCPUs (Intel Xeon)."]}}